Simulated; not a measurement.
{"formula": "Co2Si", "space_group": "Pnma", "property": "optical response and colour of a metal", "method": {"name": "r²SCAN", "program": "dft", "known_error": "In our tests on 21 metals, its reflectance near 633 nm missed the measured one by 4 percentage points in the median, but by 19 to 28 in copper, TiN and AuAl₂, and in an earlier test by 38 in VN."}, "notes": ["The spectrum is that of independent particles, without local fields or spin–orbit coupling. The free electrons' damping isn't calculated, but taken as 0.1 eV. The transitions between bands are smeared by 0.1 eV, and their lifetimes, which would smooth peaks and dips, are left out.", "A reflectance is a flat surface's at normal incidence, and the colour is that of its mirror reflection in daylight. They and ε are means over polarisations. The film is free-standing and has that mean ε, and the sunlight is AM1.5G. The sphere is far smaller than the wavelength, and a value for a range is a mean over photon energy.", "These are the figures of the magnetic order that is given, and can change much with that order. The plasma energy and colour can be far off if the moments are false.", "The lowest plasmon is taken as the first energy at which ε₁ rises through zero with an ε₂ under 2, or under 5 if that zero is sharp. The strongest peak of energy loss can lie far higher. Over 8 eV ε₁ often grazes zero, so the plasmon can be many eV wide, and another zero could have counted. Its energy hasn't been tested against measurement.", "The remaining notes are on the crystal's structure and ground state.", "r²SCAN puts the magnetic metals Cr, Fe and Co too low in energy beside many of their compounds, so one that has been made can seem unstable, most of all where that element is among its competing phases.", "r²SCAN can give a metal moments that are too large, or that the real one lacks, and can choose the wrong order."], "caution": "The crystal's structure or ground state is in some doubt; see the notes after the results.", "values": {"unscreened_plasma_energy_of_free_electrons_eV": 3.1, "least_unscreened_plasma_energy_over_polarisations_eV": 2.71, "polarisation_of_plasmon_and_onset": "along b", "lowest_plasmon_eV": 22.33, "interband_onset_eV": null, "reflectance_percent": {"450 nm": 50, "550 nm": 55, "633 nm": 57, "650 nm": 57}, "permittivity_at_633_nm": {"ε1": -1.1, "ε2": 23}, "interband_ε2": {"0.5 eV": 51, "0.75 eV": 54, "1 eV": 42, "1.25 eV": 31, "1.5 eV": 27, "2 eV": 23, "3 eV": 12, "5 eV": 7.8}, "plasmonic_quality_−ε1/ε2_at_633_nm": 0.04, "colour_CIELAB": {"L*": 79, "a*": 0, "b*": 5, "C*": 5}, "sunlight_absorbed_by_an_opaque_piece_percent": 42, "daylight_through_a_10_nm_film_percent": 23, "width_of_hyperbolic_range_eV": 0.0, "absorption_of_a_small_sphere_in_water_um2_per_um3": {"400 to 700 nm": 17, "700 to 1350 nm": 4.8}, "mean_interband_ε2_from_800_to_2500_nm": 41}, "structure": {"cell": {"a": 4.853, "b": 3.705, "c": 6.966}, "sites": [["Co", "4c", 0.0353, 0.25, 0.2211], ["Co", "4c", 0.1727, 0.25, 0.5633], ["Si", "4c", 0.2009, 0.25, 0.8961]], "relaxed_in": "r²SCAN", "starting_structure": "a measured one from the Crystallography Open Database"}, "ground_state": {"method": "r²SCAN", "program": "dft", "energy_above_hull_meV_per_atom": 4, "magnetic_order": "ferromagnetic"}, "notes_on_the_results": {"notes": ["The DFT code found the electrons' ground state again for the spectrum, with its own PAW datasets, at the structure that an earlier build had relaxed. The spectrum's ε₁ includes, at each photon energy, the part from the empty bands above those that are summed, and from the atoms' cores where their datasets allow that.", "The free electrons' plasma energy is 3.10 eV (2.8 along a, 3.7 along b and 2.7 along c). The plasmon is given for light polarised along b, where the crystal conducts best. That polarisation's ε₁ first rises through zero at 1.32 eV, but with an ε₂ of 24 that is too damped to count as a plasmon. The lowest zero that is sharp, or has little loss, is the plasmon at 22.33 eV.", "For light polarised along b, the ε₂ of the transitions between bands is already over 1 at 0.3 eV, the lowest energy that is looked at, so no onset is given. A clear window, in which it stays under 1 just above the plasmon, is looked for only where the plasmon lies under 5 eV.", "At 633 nm, by axis, ε is 0.04 + 23i along a, 2.2 + 24i along b and −5.4 + 23i along c. Depending on the polarisation, it reflects 56% along a, 55% along b and 61% along c, a contrast of 5 points by the unrounded values.", "The absorption of a small sphere of it in water has no strong, clear peak between 0.5 and 5 eV, but rises to 39 μm² per μm³ by 5 eV. The sphere's plasmon needs ε₁ near −3.5 and a small ε₂.", "From 1.27 eV to 2.18 eV, ε₁ is negative for one polarisation and positive for another, and that is the widest of several such stretches. But to count as hyperbolic it has to be larger in size than ε₂ in both, and no such range is 0.05 eV wide. Within that stretch it comes nearest at 1.68 eV, where ε is 2.8 + 23i along a, 5.2 + 22i along b and −5.6 + 27i along c.", "The remaining notes are on the crystal's structure and ground state.", "Learned potentials relaxed some other structures of this formula and put them higher, and DFT didn't calculate them, so one may still be lower."]}, "run_times": {"this_property": ["r²SCAN single point with independent-particle optics (12 atoms, 700 k-points, 87 empty bands, k·p interpolation between 350 of the k-points, spin-polarised): 2.1 min on 16 vCPUs (Intel Xeon)."]}}